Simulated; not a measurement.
{"property": "hyperfine couplings of a paramagnetic defect, as ESR and ENDOR would see them", "host": "β-Si₃N₄", "formula": "Si3N4", "defect": "B on a site of Si next to an interstitial H", "symbol": "B_Si–H_i", "charge": -1, "spin_S": "1/2", "method": "Every coupling is calculated by DFT, and not measured, in the plane-wave PAW program VASP 6.6.1 (a patched build), with the tensors as in Szász, Hornos, Marsman and Gali (Phys. Rev. B 88, 075202). Each is under its method's name: the screened hybrid HSE06; DD-PBE0, an unscreened hybrid with a share of 1/ε∞ = 0.248 of exact exchange (with ε∞ from r²SCAN in our DFT code); the meta-GGA r²SCAN; or the GGA PBEsol. With less exact exchange a trapped carrier tends to spread further. The cell has 168 sites, on r²SCAN's lattice from our DFT code, with the Γ point alone, a cutoff of 400 eV and the PAW files B, H, N and Si_GW. The starting structure and the spin came from an earlier search over sites, shapes and spins, in r²SCAN and HSE06 in our DFT code. HSE06 relaxed it at that spin, aiming at forces under 0.05 eV/Å. Each method was then made self-consistent at that one structure and spin, from HSE06's orbitals. The contact term includes VASP's perturbative term for the core's polarisation at B and N, which VASP finds with a GGA's potential in every method. It leaves out the frozen core's polarisation at Si. The calculation is scalar-relativistic, with no spin–orbit coupling, and so has no g shift and no orbital term. It has no vibrations either. Nuclear spins, moments and abundances are from EasySpin's table, after Stone (IAEA INDC(NDS)-0658 and 0650).", "lab_check": "For nuclei other than transition-metal guests' own, the method passed its check against 73 measured couplings of 45 centres: HSE06's median error in a coupling's size was 7%, with 65 within 30%. DD-PBE0's was 7%, r²SCAN's 10% and PBEsol's 19%. HSE06's median error in 16 measured quadrupole couplings' sizes was 8%, and 58 of 71 centres had the point group of their source's model. Signs weren't checked, and many of the measured values were read from abstracts or from others' tables. Another 8 measured centres have no finished calculation.", "known_error": "In tests in HSE06 on a few centres, the largest coupling of the atom with the most spin changed by up to 7% in a cell twice as large (5 centres, in SiC, AlN, Si₃N₄ and HfO₂), by up to 3% with a higher cutoff and finer grids (9 centres), and by under 1% when relaxed further (10). In the first two of those tests, weaker couplings changed by up to 11% and 6%. All of those were at the Γ point. For five more centres in smaller cells of InGaZnO₄, In₂O₃ and ZnO, three of them at a mean-value point, the higher cutoff and finer grids changed none by over 4%. In narrower gaps the spin reaches further, and the errors are larger: for Se⁺ in Si, in PBEsol, 512 sites on a mesh changed the nearest Si's coupling by about 20%, and a weaker one by over a factor of two. Each PAW file was tested on a few small radicals or free ions, against all-electron X2C in PySCF in the same functional, with the coupling's operator by our own code. Each isotope below has VASP's error in a for the worst test with s-like spin, and for the worst with pure p or d spin, whose a comes from polarisation alone, where there was such a test. Those errors are percentages of the all-electron HSE06 value, and a positive one lies on the side away from zero. With p or d spin, much of r²SCAN's and PBEsol's difference from HSE06 in a is this error in the core's treatment, so b and the atoms' spins compare the functionals more fairly. The field gradients weren't tested in that way. Quadrupole couplings of B, Zn, Ga, Ge and In may be somewhat off. Searching 61 defects again, with three times the random moves, found a lower state at 7 of their 183 stable charges (4%).", "definitions": "Couplings are for H = S·A·I, with the state's whole spin S, and include the sign of the isotope's magnetic moment. The isotropic part a is the contact term. The axial part b is half of the dipolar principal value of largest size, so an axial tensor has a + 2b along its axis and a − b across it. At g = 2, 28.0 MHz splits a line by 1 mT. Vzz is the electric field gradient's principal value of largest size, and η is |Vxx − Vyy|/|Vzz|. In the methods other than HSE06, b and Vzz are from the principal values whose axes lie nearest to HSE06's. An atom's spin is the net spin, in electrons, of all the space that is nearer to it than to any other atom, so a vacancy's is shared among its neighbours. The parts by angular momentum are those within its PAW sphere, which misses much of a diffuse orbital and can take in some of a neighbour's. Places are in Å from the defect's middle. They and the axes are in the Cartesian frame of the primitive cell below. A small v is a vacancy.", "notes": ["In the search this charge was never the lowest, at any Fermi level in the gap, so it would be seen only out of equilibrium, as after light or irradiation."], "structure_in_HSE06": {"in_words": "One H lies between the sites, with 6 N at 2.35 to 2.79 Å and 3 Si at 2.57 to 2.79 Å. One B lies on a 4-fold site of Si, with 4 N at 1.60 to 1.62 Å. Those two atoms are 2.94 Å apart.", "atoms_as_element_x_y_z_spin": ["H -1.08 -0.72 0.68 0.80", "B 1.08 0.72 -0.68 0.00", "N 2.54 1.36 -0.68 0.00", "N 0.29 1.15 -2.03 0.00", "N 1.26 -0.89 -0.68 0.01", "N 0.31 1.17 0.67 0.07"]}, "spin_on_all_atoms_by_element": {"HSE06": {"B": 0.0, "H": 0.8, "N": 0.2, "Si": 0.0}, "DD-PBE0": {"B": 0.0, "H": 0.8, "N": 0.2, "Si": 0.0}, "r²SCAN": {"B": 0.0, "H": 0.78, "N": 0.22, "Si": 0.0}, "PBEsol": {"B": 0.0, "H": 0.75, "N": 0.24, "Si": 0.01}}, "isotopes": {"¹H": {"I": "1/2", "γ/2π_MHz/T": 42.577, "natural_abundance_percent": 99.9885, "tests_on_radicals": {"with s-like spin": {"all_electron_a_in_HSE06_MHz": 1440, "VASP's_error_percent": {"HSE06": 0, "r²SCAN": 1, "PBEsol": 0}}}}, "¹¹B": {"I": "3/2", "γ/2π_MHz/T": 13.663, "Q_barn": 0.04059, "natural_abundance_percent": 80.1, "tests_on_radicals": {"with s-like spin": {"all_electron_a_in_HSE06_MHz": 375, "VASP's_error_percent": {"HSE06": 1, "r²SCAN": 2, "PBEsol": 4}}, "with pure p spin": {"all_electron_a_in_HSE06_MHz": -22.0, "VASP's_error_percent": {"HSE06": 99, "r²SCAN": -81, "PBEsol": 5}}, "VASP's_error_in_b_in_HSE06_percent": 2}}, "¹⁴N": {"I": "1", "γ/2π_MHz/T": 3.078, "Q_barn": 0.02044, "natural_abundance_percent": 99.632, "tests_on_radicals": {"with s-like spin": {"all_electron_a_in_HSE06_MHz": 127, "VASP's_error_percent": {"HSE06": 2, "r²SCAN": 13, "PBEsol": 5}}, "with pure p spin": {"all_electron_a_in_HSE06_MHz": 26.2, "VASP's_error_percent": {"HSE06": 6, "r²SCAN": 67, "PBEsol": 22}}, "VASP's_error_in_b_in_HSE06_percent": 3}}, "²⁹Si": {"I": "1/2", "γ/2π_MHz/T": -8.465, "natural_abundance_percent": 4.6832, "tests_on_radicals": {"with s-like spin": {"all_electron_a_in_HSE06_MHz": -416, "VASP's_error_percent": {"HSE06": 1, "r²SCAN": -5, "PBEsol": 2}}, "with pure p spin": {"all_electron_a_in_HSE06_MHz": -145, "VASP's_error_percent": {"HSE06": 3, "r²SCAN": -15, "PBEsol": 8}}, "VASP's_error_in_b_in_HSE06_percent": -1}}}, "about_the_shells": "No symmetry was imposed on the runs. The approximate point group has those of the crystal's operations that keep the nearby atoms within 0.07 Å (0.2 Å in a flexible network, if its bonds match), and the main spins and their couplings within 15%, in HSE06 or on a mesh if one was run. Spins and tensors are averaged over it, since the supercell and its k-point often have less symmetry than the defect. Where they split like nuclei by more than that, the group found is too low. A shell is the nuclei of one element that lie about as far from the defect's middle and whose principal values match within about 5% of the largest, by symmetry or by chance. Its values are their mean, and its place, neighbours and axis are those of one of them. Only the defect's own atoms, those with the most spin and the most strongly coupled are given, and none that lies nearly as close to the defect's image in the next cell. The values are for one frozen structure, whose spin can be gathered on fewer atoms than ESR finds. A real centre that hops or tunnels between like distortions shows their average, and one on another of the host's sites may differ.", "approximate_point_group": "C1", "shells": [{"nucleus": "¹H", "count": 1, "role": "the defect's own and the one with the most spin in HSE06", "place_Å": "-1.08 -0.72 0.68", "neighbours": "3 N at 2.35 to 2.50 Å and 2 Si at 2.57 to 2.63 Å", "spin_on_each_atom": {"HSE06": 0.799, "DD-PBE0": 0.798, "r²SCAN": 0.778, "PBEsol": 0.747}, "spin_in_its_sphere_in_HSE06": {"s": 0.362, "p": 0.001}, "isotropic_a_MHz": {"HSE06": 1355, "DD-PBE0": 1355, "r²SCAN": 1356, "PBEsol": 1224}, "axial_b_MHz": {"HSE06": -1.25, "DD-PBE0": -1.24, "r²SCAN": -1.29, "PBEsol": -1.06}, "principal_values_in_HSE06_MHz": [1358, 1355, 1353]}, {"nucleus": "¹¹B", "count": 1, "role": "the defect's own", "place_Å": "1.08 0.72 -0.68", "from_the_nearest_atom_with_the_most_spin_Å": 2.94, "neighbours": "4 N at 1.60 to 1.62 Å", "spin_on_each_atom": {"HSE06": 0.0, "DD-PBE0": 0.0, "r²SCAN": 0.0, "PBEsol": 0.001}, "isotropic_a_MHz": {"HSE06": -0.06, "DD-PBE0": -0.05, "r²SCAN": -0.43, "PBEsol": 0.16}, "core's_part_of_a_in_HSE06_MHz": 0.07, "axial_b_MHz": {"HSE06": 0.86, "DD-PBE0": 0.86, "r²SCAN": 0.88, "PBEsol": 0.83}, "principal_values_in_HSE06_MHz": [1.67, -1.16, -0.68], "axis_of_b_in_HSE06": "0.71 0.47 -0.53", "quadrupole_coupling_eQVzz/h_MHz": {"HSE06": -0.3, "DD-PBE0": -0.3, "r²SCAN": -0.3, "PBEsol": -0.29}, "η_in_HSE06": 0.55}, {"nucleus": "¹⁴N", "count": 1, "place_Å": "0.31 1.17 0.67", "from_the_nearest_atom_with_the_most_spin_Å": 2.35, "neighbours": "1 B at 1.62 Å and 2 Si at 1.73 Å", "spin_on_each_atom": {"HSE06": 0.065, "DD-PBE0": 0.066, "r²SCAN": 0.074, "PBEsol": 0.076}, "spin_in_its_sphere_in_HSE06": {"s": 0.003, "p": 0.048}, "isotropic_a_MHz": {"HSE06": 6.89, "DD-PBE0": 6.85, "r²SCAN": 8.74, "PBEsol": 5.26}, "core's_part_of_a_in_HSE06_MHz": -3.78, "axial_b_MHz": {"HSE06": 4.0, "DD-PBE0": 4.02, "r²SCAN": 4.56, "PBEsol": 4.34}, "principal_values_in_HSE06_MHz": [14.9, 2.91, 2.87], "axis_of_b_in_HSE06": "0.57 0.82 -0.05", "quadrupole_coupling_eQVzz/h_MHz": {"HSE06": -2.42, "DD-PBE0": -2.42, "r²SCAN": -2.32, "PBEsol": -2.15}, "η_in_HSE06": 0.32}, {"nucleus": "¹⁴N", "count": 1, "place_Å": "-0.11 -2.98 0.76", "from_the_nearest_atom_with_the_most_spin_Å": 2.46, "neighbours": "3 Si at 1.73 to 1.76 Å", "spin_on_each_atom": {"HSE06": 0.04, "DD-PBE0": 0.04, "r²SCAN": 0.043, "PBEsol": 0.046}, "spin_in_its_sphere_in_HSE06": {"s": 0.002, "p": 0.028}, "isotropic_a_MHz": {"HSE06": 4.66, "DD-PBE0": 4.62, "r²SCAN": 5.82, "PBEsol": 3.76}, "core's_part_of_a_in_HSE06_MHz": -2.24, "axial_b_MHz": {"HSE06": 2.48, "DD-PBE0": 2.49, "r²SCAN": 2.75, "PBEsol": 2.64}, "principal_values_in_HSE06_MHz": [9.62, 2.19, 2.17], "axis_of_b_in_HSE06": "-0.46 0.89 -0.01", "quadrupole_coupling_eQVzz/h_MHz": {"HSE06": -2.33, "DD-PBE0": -2.33, "r²SCAN": -2.27, "PBEsol": -2.13}, "η_in_HSE06": 0.08}, {"nucleus": "¹⁴N", "count": 1, "place_Å": "-3.58 -0.59 0.77", "from_the_nearest_atom_with_the_most_spin_Å": 2.5, "neighbours": "3 Si at 1.73 to 1.74 Å", "spin_on_each_atom": {"HSE06": 0.035, "DD-PBE0": 0.035, "r²SCAN": 0.038, "PBEsol": 0.04}, "spin_in_its_sphere_in_HSE06": {"s": 0.002, "p": 0.025}, "isotropic_a_MHz": {"HSE06": 4.12, "DD-PBE0": 4.08, "r²SCAN": 5.16, "PBEsol": 3.4}, "core's_part_of_a_in_HSE06_MHz": -1.97, "axial_b_MHz": {"HSE06": 2.21, "DD-PBE0": 2.23, "r²SCAN": 2.45, "PBEsol": 2.35}, "principal_values_in_HSE06_MHz": [8.54, 1.91, 1.89], "axis_of_b_in_HSE06": "1.00 -0.04 -0.02", "quadrupole_coupling_eQVzz/h_MHz": {"HSE06": -2.37, "DD-PBE0": -2.38, "r²SCAN": -2.32, "PBEsol": -2.18}, "η_in_HSE06": 0.05}, {"nucleus": "²⁹Si", "count": 1, "place_Å": "-1.28 1.84 0.74", "from_the_nearest_atom_with_the_most_spin_Å": 2.57, "neighbours": "4 N at 1.73 to 1.76 Å", "spin_on_each_atom": {"HSE06": -0.003, "DD-PBE0": -0.003, "r²SCAN": -0.003, "PBEsol": -0.001}, "spin_in_its_sphere_in_HSE06": {"p": -0.002, "d": -0.001}, "isotropic_a_MHz": {"HSE06": -3.07, "DD-PBE0": -3.11, "r²SCAN": -3.86, "PBEsol": -3.37}, "axial_b_MHz": {"HSE06": -0.4, "DD-PBE0": -0.4, "r²SCAN": -0.41, "PBEsol": -0.48}, "principal_values_in_HSE06_MHz": [-3.87, -2.69, -2.64], "axis_of_b_in_HSE06": "-0.40 0.92 0.04"}, {"nucleus": "²⁹Si", "count": 1, "place_Å": "1.27 -1.88 0.74", "from_the_nearest_atom_with_the_most_spin_Å": 2.63, "neighbours": "4 N at 1.73 to 1.76 Å", "spin_on_each_atom": {"HSE06": -0.001, "DD-PBE0": -0.001, "r²SCAN": -0.001, "PBEsol": 0.0}, "spin_in_its_sphere_in_HSE06": {"p": -0.001, "d": -0.001}, "isotropic_a_MHz": {"HSE06": -2.63, "DD-PBE0": -2.67, "r²SCAN": -3.37, "PBEsol": -2.62}, "axial_b_MHz": {"HSE06": -0.41, "DD-PBE0": -0.41, "r²SCAN": -0.4, "PBEsol": -0.42}, "principal_values_in_HSE06_MHz": [-3.45, -2.37, -2.07], "axis_of_b_in_HSE06": "0.95 -0.29 0.05"}, {"nucleus": "²⁹Si", "count": 1, "place_Å": "-3.37 -2.31 0.77", "from_the_nearest_atom_with_the_most_spin_Å": 2.79, "neighbours": "4 N at 1.73 to 1.74 Å", "spin_on_each_atom": {"HSE06": -0.001, "DD-PBE0": -0.001, "r²SCAN": -0.001, "PBEsol": 0.0}, "spin_in_its_sphere_in_HSE06": {"p": -0.001}, "isotropic_a_MHz": {"HSE06": -2.01, "DD-PBE0": -2.07, "r²SCAN": -2.51, "PBEsol": -1.93}, "axial_b_MHz": {"HSE06": -0.49, "DD-PBE0": -0.49, "r²SCAN": -0.49, "PBEsol": -0.49}, "principal_values_in_HSE06_MHz": [-2.98, -1.59, -1.46], "axis_of_b_in_HSE06": "0.72 0.69 -0.04"}], "agreement_between_methods": {"about": "Each is against HSE06. The overlap is 1 − Σ|s − s′|/Σ(|s| + |s′|) over all atoms, and is 1 where their spins are the same. The counts and the mean are over the shells above that have a principal value of 5 MHz or more in HSE06, and the mean is of the changes' sizes, in the principal value whose axis lies nearest to that of HSE06's largest. DD-PBE0 has nearly HSE06's share of exact exchange in this host, so their agreement is little test.", "DD-PBE0": {"overlap_of_the_atoms'_spins": 1.0, "shells_with_the_same_sign_of_a": "4 of 4", "same_strongest_shell": true, "mean_change_in_the_largest_principal_value_percent": 0}, "r²SCAN": {"overlap_of_the_atoms'_spins": 0.98, "shells_with_the_same_sign_of_a": "4 of 4", "same_strongest_shell": true, "mean_change_in_the_largest_principal_value_percent": 14}, "PBEsol": {"overlap_of_the_atoms'_spins": 0.95, "shells_with_the_same_sign_of_a": "4 of 4", "same_strongest_shell": true, "mean_change_in_the_largest_principal_value_percent": 7}}, "host_crystal": {"space_group": "P6_3/m", "primitive_cell_Å": ["0.0000 0.0000 -2.9061", "3.8027 -6.5865 0.0000", "-7.6055 0.0000 0.0000"], "supercell_matrix": [[0, 2, 1], [0, 1, -1], [-4, -1, 0]], "nearest_image_Å": 13.2}, "run_times": ["a rough start in PBEsol or PBEsol+U, an HSE06 relaxation, and the couplings in HSE06 and then in the three other methods, in VASP (169 atoms): 2,653 s on 16 vCPUs (AMD EPYC)."]}